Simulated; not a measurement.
{"formula": "Li5AlO4", "space_group": "Pbca", "property": "point defect", "of": {"defect": "C on O's site", "site": ["O", "8c", 0.0061, 0.5104, 0.7474]}, "method": {"name": "r²SCAN supercell at one k-point, searched from several starting structures in PBEsol, relaxed in VASP, given its energies by single points in our DFT code, corrected for its size, and set against HSE06's band edges", "program": "VASP 6.6.1 for the supercells' structures, with our DFT code for their energies, our DFT code for the band edges and the permittivity, and pydefect 0.10.1 for the correction", "known_error": "Twenty-four acceptors' levels were 0.26 eV from measured ones on average, and mostly too deep; formation energies were 0.5 eV off for Schottky and Frenkel pairs, nearly all in halides, and a like calculation of neutral oxygen vacancies was 0.8 eV off. All those tests but the oxygen vacancies' had VASP's energies for the supercells, and not our DFT code's. The cells weren't relaxed again in our DFT code, which would usually change the energies only slightly. A capture's relaxation and emission peak are more sensitive to that."}, "notes": ["The remaining notes are on the crystal's structure and ground state.", "The gap in r²SCAN is typically 20 to 30% too narrow, by our tests."], "structure": {"cell": {"a": 8.909, "b": 9.066, "c": 9.032}, "sites": [["Li", "8c", 0.0992, 0.1445, 0.1269], ["Li", "8c", 0.1026, 0.6589, 0.8816], ["Li", "8c", 0.1315, 0.621, 0.1466], ["Li", "8c", 0.1384, 0.1018, 0.3856], ["Li", "8c", 0.1669, 0.6196, 0.6058], ["Al", "8c", 0.1162, 0.123, 0.8559], ["O", "8c", 0.0005, 0.2425, 0.9632], ["O", "8c", 0.0061, 0.5104, 0.7474], ["O", "8c", 0.2321, 0.243, 0.7519], ["O", "8c", 0.2387, 0.038, 0.9855]], "relaxed_in": "r²SCAN", "starting_structure": "a calculated one from the Materials Project"}, "values": {"host_band_gap_eV": 6.63, "stable_charges": [4, 2, 1, 0, -1, -2], "further_charges_may_be_stable": true, "transition_levels": [{"charges": "+4/+2", "above_valence_band_eV": 1.43, "below_conduction_band_eV": 5.2}, {"charges": "+2/+1", "above_valence_band_eV": 2.01, "below_conduction_band_eV": 4.61}, {"charges": "+1/0", "above_valence_band_eV": 2.26, "below_conduction_band_eV": 4.37}, {"charges": "0/-1", "above_valence_band_eV": 4.38, "below_conduction_band_eV": 2.24}, {"charges": "-1/-2", "above_valence_band_eV": 5.7, "below_conduction_band_eV": 0.92}], "formation_energy_with_fermi_level_at_valence_band_top_eV": {"+4": null, "+2": null, "+1": null, "0": 3.43, "-1": 7.82, "-2": 13.52}, "formation_energy_with_fermi_level_in_mid_gap_eV": 3.43, "growth_for_these_energies": {"favours_the_defect": "most", "chemical_potentials_from_elements_at_0_K_eV": {"C": 0.0, "O": -5.64}, "in_equilibrium_with": ["solid Li₄C₃ from OQMD", "solid LiAlC from Alexandria"]}, "unpaired_electrons": {"+4": 0, "+2": null, "+1": null, "0": 2, "-1": 1, "-2": 0}}, "ground_state": {"method": "r²SCAN", "program": "our DFT code", "energy_above_hull_meV_per_atom": 0, "magnetic_order": "none"}, "notes_on_the_results": {"notes": ["Charges from +4 to −2 were calculated, in a supercell of 80 atoms whose images lie 8.9 Å apart. There, at one mean-value k-point, away from Γ, VASP relaxed 30 defect structures with PBEsol, and then, with r²SCAN, the best at each charge that the defect held. A relaxation stops, often at its first step in the second functional, once it is predicted to gain under 4 meV more in the first or 8 meV in the second, and that gain is counted. One that runs out of steps may have up to 50 meV left. The size correction (after Kumagai and Oba) uses a static permittivity of 6.5 to 7.0 by axis. Of three sites it is on the one that is lowest at a charge of −2, by 0.19 and 0.49 eV in PBEsol. Its other charges were started only there, and on another site its levels may differ. Of the four sites that O has, only three were calculated.", "Aligned by the mean electrostatic potential, HSE06's valence-band top lies 0.83 eV below r²SCAN's, and its conduction-band bottom 0.18 eV above r²SCAN's, whose gap is 5.62 eV with the supercell's settings. Unless it is said below, a deep level stays put while those edges move, so its depth changes by that edge's shift.", "The formation energies and levels are from single points in our DFT code with r²SCAN, at the same k-point, on the structures that VASP relaxed: the perfect cell's and the defect's at charges of +4, +3, +2, +1, 0, −1 and −2. The elements' energies are our DFT code's too, as the chemical potentials are. The structures, the spins, the orbitals that decide which states count and the relaxation that follows a capture are VASP's. So are r²SCAN's own gap and band edges above.", "The level (+4/+2) takes more than one electron at once (negative U), and there the charge +3 lies higher.", "At a charge of −2, it has 1 Al at 1.84 Å and 5 Li at 1.96 to 2.10 Å, where O had 1 Al at 1.76 Å and 5 Li at 1.96 to 2.16 Å. At a charge of −1, with one unpaired electron and 68% of the atoms' spin on one C, it has 1 Al at 1.89 Å and 5 Li at 2.01 to 2.16 Å, where O had 1 Al at 1.76 Å and 5 Li at 1.96 to 2.16 Å. At a charge of 0, with two unpaired electrons and 70% of the atoms' spin on one C, it has 1 Al at 1.94 Å and 5 Li at 2.08 to 2.27 Å, where O had 1 Al at 1.76 Å and 5 Li at 1.96 to 2.16 Å. At a charge of +1, with three unpaired electrons and 71% of the atoms' spin on one C, it has 1 Al at 2.04 Å and 5 Li at 2.15 to 2.41 Å, where O had 1 Al at 1.76 Å and 5 Li at 1.96 to 2.16 Å. At a charge of +2, with two unpaired electrons and 64% of the atoms' spin on one C, it has 1 O at 1.38 Å and 2 Li at 2.08 to 2.16 Å, where O had 1 Al at 1.76 Å and 5 Li at 1.96 to 2.16 Å (of which 3 Li are now 2.40 to 2.78 Å away and 1 Al is now 2.06 Å away), and lies 1.0 Å off the site, and one O atom has moved 0.9 Å towards the defect's site.", "Where this defect's charge is +4 or +3, an atom has left its site, or a carrier lies some way off, so the defect has no clear centre. The size correction's point charge is then put at whichever of several places, among the defect's parts, makes the correction largest. One point charge describes so extended a defect only roughly, so those energies and their levels are less sure.", "O₂ is taken as no richer than at 1000 K and 1 bar, and all else is at 0 K. With the Fermi level near enough to the valence-band top its energy may be below zero, and if so it would form until it had pushed the Fermi level back.", "The size correction reaches 4.9 eV, so the energy at a charge of +4 is less sure. Its structure at a charge of +4 isn't described here, and may differ by bonds that are broken or made. No charge more positive than +4 was calculated, though it may reach one, so a level may be missing, and the formation energy too high. Each charge's spin was chosen at a k-point that splits degenerate levels, and in PBEsol unless another came close there, so a higher one may be the true one. Only the nearest neighbours are listed, so longer bonds may be left out. HSE06 often makes so wide a gap too narrow, by a few tenths of an eV or, in the widest, by over 2 eV, so levels may lie further from one edge or both than is given, and one just inside the true gap may be missed. The edges' error also passes into the formation energies of charged states, and of those with a shallow or localised carrier.", "At a charge of +3 another of the defect's structures may be lower than the one that was picked from the search in PBEsol, so that state's energy may be some tenths of an eV too high.", "At one or more charges, the potentials at the distant atoms, on which the correction for the supercell's size is aligned, disagree among themselves. So that correction is unusually uncertain there, and the values that it's likeliest to spoil aren't given.", "With two or more holes, this defect may have a lower structure than the search found, since the atoms around it can then bond or move in more ways than were tried. So the values that this is likeliest to change aren't given, and the others are for the structures that were found."]}, "run_times": {"this_property": ["Our DFT code, r²SCAN single point (80 atoms, 3×3×3 k-mesh): 9 s on 16 vCPUs (AMD EPYC).", "Our DFT code, HSE06 single point (80 atoms, 8 k-points): 1.8 min on 32 vCPUs (AMD EPYC).", "Our DFT code, r²SCAN single point with band energies (80 atoms, 36 k-points, bands at 4 k-points): 13 s on 16 vCPUs (AMD EPYC).", "Our DFT code, r²SCAN DFPT Γ-point phonons, permittivity and Born charges with their ground state (80 atoms, 3×3×3 k-mesh, further k-points of its own for the field's response): 3.8 min on 16 vCPUs (AMD EPYC).", "pydefect, finite-size charge corrections, 33 runs: 2 to 4 s each on 4 vCPUs, summing to 70 s.", "Our DFT code, r²SCAN single point, 8 runs (80 atoms, 1 k-point): from 9 s to 40 s (spin-polarised, charged cell) on 4 vCPUs (Intel Xeon), summing to 3.5 min.", "Its runs, timed or not, include those on the perfect crystal, and any on an element, but not those behind its hull of competing phases."]}}